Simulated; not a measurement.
{"formula": "RbErSnTe3", "space_group": "P2_1/m", "property": "band gap", "method": {"name": "HSE06, without phonons or spin–orbit coupling, but for the values that name the coupling", "program": "our DFT code", "known_error": "In our tests on six semiconductors with 4f electrons in the core, HSE06's gap was narrower than the measured one, mostly an edge of absorption, by 0.35 eV on average and by up to 0.6."}, "notes": ["HSE06's band edges were sought on its k-mesh, at points where the ground state's bands lie at or near their edges, and where its own levels pointed to a narrower gap. So a place that symmetry doesn't fix is usually taken from those bands, and is only rough.", "Real 4f levels can lie within the gap, and absorb light below it.", "Coordinates of k are in the reciprocal axes of the conventional cell.", "The remaining notes are on the crystal's structure and ground state.", "Er is calculated as trivalent, with its 4f electrons held in the core, so their moment and levels are left out. Its PAW file is pslibrary's, regenerated with an added f projector that was set by agreement with VASP.", "The ground state's values with spin–orbit coupling are our DFT code's without it, plus the changes that VASP finds in r²SCAN, since our DFT code can't add it with our PAW files that hold 4f electrons in the core."], "structure": {"cell": {"a": 9.378, "b": 4.377, "c": 11.643, "beta": 109.35}, "sites": [["Rb", "2e", 0.2201, 0.25, 0.2687], ["Er", "2e", 0.6316, 0.25, 0.1564], ["Sn", "2e", 0.1291, 0.25, 0.5533], ["Te", "2e", 0.1226, 0.25, 0.795], ["Te", "2e", 0.6045, 0.25, 0.8914], ["Te", "2e", 0.6506, 0.25, 0.4276]], "relaxed_in": "r²SCAN+rVV10", "starting_structure": "a calculated one from the Alexandria database"}, "values": {"band_gap_eV": 1.33, "gap_type": "indirect", "valence_top_at": "near k = (0.48, 0.08, −0.45)", "conduction_bottom_at": "near k = (0.08, 0, 0.2)", "least_direct_gap_eV": 1.38, "least_direct_gap_at": "Γ", "band_gap_with_spin_orbit_eV": 1.24, "least_direct_gap_with_spin_orbit_eV": 1.25}, "ground_state": {"method": "r²SCAN+rVV10", "program": "our DFT code", "energy_above_hull_meV_per_atom": 20, "band_gap_eV": 1.1, "band_gap_with_spin_orbit_eV": 1.01, "magnetic_order_without_4f_moments": "none"}, "notes_on_the_results": {"notes": ["The gap with spin–orbit coupling is HSE06's, less the 0.09 eV that the coupling takes from the gap in VASP's r²SCAN on this structure. That is only an estimate. The least direct gap with it is estimated in the same way. The coupling can't be added in our DFT code, since our PAW files with 4f electrons in the core are only scalar-relativistic."]}, "run_times": {"this_property": ["Our DFT code, HSE06 single point with band energies (12 atoms, 48 k-points, bands at 4 k-points): 4.8 min on 32 vCPUs (Intel Xeon)."]}}